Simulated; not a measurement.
{"series": "elimination from an adsorbed fragment, as the reaction changes (crystal: 4H-SiC; face: (0001) with bilayer steps; cover of the other sites: H; site: an atom of a step's edge and a top atom bonded to it)", "what_changes": "the reaction", "about": "These values are gathered from the members' own records, and the series may have further members that aren't given here. A pair of members is compared in the methods that have both. The methods disagree on it if two put it in opposite orders, each by more than any stated margin, and it's otherwise too close to tell if one is within that margin. Signs are counted likewise. A percentage is null where the mean size is within the margin. Agreement between methods doesn't show that they're right.", "quantities": [{"quantity": "the barrier from the lowest earlier minimum on the surface to the saddle, in eV", "methods_and_checks": ["Plane-wave PAW DFT on slabs in the DFT code, with no zero-point terms. A learned potential proposed the structures, r²SCAN+rVV10 converged them, and any other method is a single point on those. This sort of step hasn't been checked against measurements. Where 17 of our saddles' energies from the gas were set against experiments, mostly for small molecules on silicon and metals, r²SCAN+rVV10 was off by 0.38 eV on average (70% of their mean size), and too low in 16. On the same structures the error was 0.30 eV (55%) in rev-vdW-DF2, 0.28 eV (51%) in RPBE. RPBE has no dispersion term, so can put a state that dispersion binds, as it does a large adsorbed molecule, far too high. The methods' agreement is therefore also counted without it. A value “on a cluster” is a hybrid's on the slab, corrected to the named method on a cluster that is cut from it, and so isn't independent of that hybrid's."], "members": [{"member": "CH₃* + H* → CH₂* + H₂(g), at an atom of a step's edge and a top atom bonded to it (C–CH₃ and Si–H)", "r²SCAN+rVV10": 3.47, "CCSD(T) on a cluster": 3.83, "HSE06-D3(BJ)": 3.55, "rev-vdW-DF2": 3.41, "RPBE": 3.37, "ωB97M-V": 3.76}, {"member": "SiH₂Cl* + H* → SiH₂* + HCl(g), at an atom of a step's edge and a top atom bonded to it (C–SiH₂Cl and Si–H)", "r²SCAN+rVV10": 2.84, "CCSD(T) on a cluster": 3.22, "HSE06-D3(BJ)": 2.88, "rev-vdW-DF2": 2.68, "RPBE": 2.46, "ωB97M-V": 3.21}, {"member": "SiH₃* + H* → SiH₂* + H₂(g), at an atom of a step's edge and a top atom bonded to it (C–SiH₃ and Si–H)", "r²SCAN+rVV10": 3.11, "CCSD(T) on a cluster": 3.48, "HSE06-D3(BJ)": 3.15, "rev-vdW-DF2": 3.01, "RPBE": 2.92, "ωB97M-V": 3.45}], "agreement": {"margin": 0.03, "all methods but CCSD(T) on a cluster and RPBE": {"on_each_member's_sign": {"agree": 3, "disagree": 0}, "on_each_pair's_order": {"agree": 3, "disagree": 0}}, "all methods": {"on_each_member's_sign": {"agree": 3, "disagree": 0}, "on_each_pair's_order": {"agree": 3, "disagree": 0}}, "HSE06-D3(BJ) against r²SCAN+rVV10": {"on_each_member's_sign": {"agree": 3, "disagree": 0}, "on_each_pair's_order": {"agree": 3, "disagree": 0}, "mean_difference": 0.0533, "mean_absolute_difference_as_percent_of_the_mean_size": 1.7, "mean_absolute_difference_in_changes_between_members_as_percent_of_their_mean_size": 6.3}, "rev-vdW-DF2 against r²SCAN+rVV10": {"on_each_member's_sign": {"agree": 3, "disagree": 0}, "on_each_pair's_order": {"agree": 3, "disagree": 0}, "mean_difference": -0.107, "mean_absolute_difference_as_percent_of_the_mean_size": 3.4, "mean_absolute_difference_in_changes_between_members_as_percent_of_their_mean_size": 15.9}, "ωB97M-V against r²SCAN+rVV10": {"on_each_member's_sign": {"agree": 3, "disagree": 0}, "on_each_pair's_order": {"agree": 3, "disagree": 0}, "mean_difference": 0.333, "mean_absolute_difference_as_percent_of_the_mean_size": 10.6, "mean_absolute_difference_in_changes_between_members_as_percent_of_their_mean_size": 12.7}, "CCSD(T) on a cluster against r²SCAN+rVV10": {"on_each_member's_sign": {"agree": 3, "disagree": 0}, "on_each_pair's_order": {"agree": 3, "disagree": 0}, "mean_difference": 0.37, "mean_absolute_difference_as_percent_of_the_mean_size": 11.8, "mean_absolute_difference_in_changes_between_members_as_percent_of_their_mean_size": 3.2}, "RPBE against r²SCAN+rVV10": {"on_each_member's_sign": {"agree": 3, "disagree": 0}, "on_each_pair's_order": {"agree": 3, "disagree": 0}, "mean_difference": -0.223, "mean_absolute_difference_as_percent_of_the_mean_size": 7.1, "mean_absolute_difference_in_changes_between_members_as_percent_of_their_mean_size": 44.4}}}, {"quantity": "the largest rise on the whole way from the reactants to the products, any desorption included, in eV", "methods_and_checks": ["Plane-wave PAW DFT on slabs in the DFT code, with no zero-point terms. A learned potential proposed the structures, r²SCAN+rVV10 converged them, and any other method is a single point on those. This sort of step hasn't been checked against measurements. Where 17 of our saddles' energies from the gas were set against experiments, mostly for small molecules on silicon and metals, r²SCAN+rVV10 was off by 0.38 eV on average (70% of their mean size), and too low in 16. On the same structures the error was 0.30 eV (55%) in rev-vdW-DF2, 0.28 eV (51%) in RPBE. RPBE has no dispersion term, so can put a state that dispersion binds, as it does a large adsorbed molecule, far too high. The methods' agreement is therefore also counted without it. A value “on a cluster” is a hybrid's on the slab, corrected to the named method on a cluster that is cut from it, and so isn't independent of that hybrid's."], "members": [{"member": "CH₃* + H* → CH₂* + H₂(g), at an atom of a step's edge and a top atom bonded to it (C–CH₃ and Si–H)", "r²SCAN+rVV10": 3.47, "CCSD(T) on a cluster": 3.83, "HSE06-D3(BJ)": 3.55, "rev-vdW-DF2": 3.41, "RPBE": 3.37, "ωB97M-V": 3.76}, {"member": "SiH₂Cl* + H* → SiH₂* + HCl(g), at an atom of a step's edge and a top atom bonded to it (C–SiH₂Cl and Si–H)", "r²SCAN+rVV10": 2.84, "CCSD(T) on a cluster": 3.22, "HSE06-D3(BJ)": 2.88, "rev-vdW-DF2": 2.68, "RPBE": 2.46, "ωB97M-V": 3.21}, {"member": "SiH₃* + H* → SiH₂* + H₂(g), at an atom of a step's edge and a top atom bonded to it (C–SiH₃ and Si–H)", "r²SCAN+rVV10": 3.11, "CCSD(T) on a cluster": 3.48, "HSE06-D3(BJ)": 3.15, "rev-vdW-DF2": 3.01, "RPBE": 2.92, "ωB97M-V": 3.45}], "agreement": {"margin": 0.03, "all methods but CCSD(T) on a cluster and RPBE": {"on_each_member's_sign": {"agree": 3, "disagree": 0}, "on_each_pair's_order": {"agree": 3, "disagree": 0}}, "all methods": {"on_each_member's_sign": {"agree": 3, "disagree": 0}, "on_each_pair's_order": {"agree": 3, "disagree": 0}}, "HSE06-D3(BJ) against r²SCAN+rVV10": {"on_each_member's_sign": {"agree": 3, "disagree": 0}, "on_each_pair's_order": {"agree": 3, "disagree": 0}, "mean_difference": 0.0533, "mean_absolute_difference_as_percent_of_the_mean_size": 1.7, "mean_absolute_difference_in_changes_between_members_as_percent_of_their_mean_size": 6.3}, "rev-vdW-DF2 against r²SCAN+rVV10": {"on_each_member's_sign": {"agree": 3, "disagree": 0}, "on_each_pair's_order": {"agree": 3, "disagree": 0}, "mean_difference": -0.107, "mean_absolute_difference_as_percent_of_the_mean_size": 3.4, "mean_absolute_difference_in_changes_between_members_as_percent_of_their_mean_size": 15.9}, "ωB97M-V against r²SCAN+rVV10": {"on_each_member's_sign": {"agree": 3, "disagree": 0}, "on_each_pair's_order": {"agree": 3, "disagree": 0}, "mean_difference": 0.333, "mean_absolute_difference_as_percent_of_the_mean_size": 10.6, "mean_absolute_difference_in_changes_between_members_as_percent_of_their_mean_size": 12.7}, "CCSD(T) on a cluster against r²SCAN+rVV10": {"on_each_member's_sign": {"agree": 3, "disagree": 0}, "on_each_pair's_order": {"agree": 3, "disagree": 0}, "mean_difference": 0.37, "mean_absolute_difference_as_percent_of_the_mean_size": 11.8, "mean_absolute_difference_in_changes_between_members_as_percent_of_their_mean_size": 3.2}, "RPBE against r²SCAN+rVV10": {"on_each_member's_sign": {"agree": 3, "disagree": 0}, "on_each_pair's_order": {"agree": 3, "disagree": 0}, "mean_difference": -0.223, "mean_absolute_difference_as_percent_of_the_mean_size": 7.1, "mean_absolute_difference_in_changes_between_members_as_percent_of_their_mean_size": 44.4}}}, {"quantity": "the reaction energy, in eV", "methods_and_checks": ["Plane-wave PAW DFT on slabs in the DFT code, with no zero-point terms. A learned potential proposed the structures, r²SCAN+rVV10 converged them, and any other method is a single point on those. This sort of step hasn't been checked against measurements. Where 17 of our saddles' energies from the gas were set against experiments, mostly for small molecules on silicon and metals, r²SCAN+rVV10 was off by 0.38 eV on average (70% of their mean size), and too low in 16. On the same structures the error was 0.30 eV (55%) in rev-vdW-DF2, 0.28 eV (51%) in RPBE. RPBE has no dispersion term, so can put a state that dispersion binds, as it does a large adsorbed molecule, far too high. The methods' agreement is therefore also counted without it. A value “on a cluster” is a hybrid's on the slab, corrected to the named method on a cluster that is cut from it, and so isn't independent of that hybrid's."], "members": [{"member": "CH₃* + H* → CH₂* + H₂(g), at an atom of a step's edge and a top atom bonded to it (C–CH₃ and Si–H)", "r²SCAN+rVV10": 2.35, "CCSD(T) on a cluster": 2.47, "HSE06-D3(BJ)": 2.44, "rev-vdW-DF2": 2.23, "RPBE": 2.0, "ωB97M-V": 2.44}, {"member": "SiH₂Cl* + H* → SiH₂* + HCl(g), at an atom of a step's edge and a top atom bonded to it (C–SiH₂Cl and Si–H)", "r²SCAN+rVV10": 2.73, "CCSD(T) on a cluster": 2.81, "HSE06-D3(BJ)": 2.77, "rev-vdW-DF2": 2.58, "RPBE": 2.08, "ωB97M-V": 2.87}, {"member": "SiH₃* + H* → SiH₂* + H₂(g), at an atom of a step's edge and a top atom bonded to it (C–SiH₃ and Si–H)", "r²SCAN+rVV10": 1.85, "CCSD(T) on a cluster": 1.97, "HSE06-D3(BJ)": 1.93, "rev-vdW-DF2": 1.74, "RPBE": 1.5, "ωB97M-V": 2.02}], "agreement": {"margin": 0.03, "all methods but CCSD(T) on a cluster and RPBE": {"on_each_member's_sign": {"agree": 3, "disagree": 0}, "on_each_pair's_order": {"agree": 3, "disagree": 0}}, "all methods": {"on_each_member's_sign": {"agree": 3, "disagree": 0}, "on_each_pair's_order": {"agree": 3, "disagree": 0}}, "HSE06-D3(BJ) against r²SCAN+rVV10": {"on_each_member's_sign": {"agree": 3, "disagree": 0}, "on_each_pair's_order": {"agree": 3, "disagree": 0}, "mean_difference": 0.07, "mean_absolute_difference_as_percent_of_the_mean_size": 3.0, "mean_absolute_difference_in_changes_between_members_as_percent_of_their_mean_size": 5.7}, "rev-vdW-DF2 against r²SCAN+rVV10": {"on_each_member's_sign": {"agree": 3, "disagree": 0}, "on_each_pair's_order": {"agree": 3, "disagree": 0}, "mean_difference": -0.127, "mean_absolute_difference_as_percent_of_the_mean_size": 5.5, "mean_absolute_difference_in_changes_between_members_as_percent_of_their_mean_size": 4.5}, "ωB97M-V against r²SCAN+rVV10": {"on_each_member's_sign": {"agree": 3, "disagree": 0}, "on_each_pair's_order": {"agree": 3, "disagree": 0}, "mean_difference": 0.133, "mean_absolute_difference_as_percent_of_the_mean_size": 5.8, "mean_absolute_difference_in_changes_between_members_as_percent_of_their_mean_size": 9.1}, "CCSD(T) on a cluster against r²SCAN+rVV10": {"on_each_member's_sign": {"agree": 3, "disagree": 0}, "on_each_pair's_order": {"agree": 3, "disagree": 0}, "mean_difference": 0.107, "mean_absolute_difference_as_percent_of_the_mean_size": 4.6, "mean_absolute_difference_in_changes_between_members_as_percent_of_their_mean_size": 4.5}, "RPBE against r²SCAN+rVV10": {"on_each_member's_sign": {"agree": 3, "disagree": 0}, "on_each_pair's_order": {"agree": 3, "disagree": 0}, "mean_difference": -0.45, "mean_absolute_difference_as_percent_of_the_mean_size": 19.5, "mean_absolute_difference_in_changes_between_members_as_percent_of_their_mean_size": 34.1}}}]}